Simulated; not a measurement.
{"formula": "YZn3", "space_group": "Cmcm", "property": "optical response and colour of a metal", "method": {"name": "r²SCAN", "program": "dft", "known_error": "In our tests on 21 metals, its reflectance near 633 nm missed the measured one by 4 percentage points in the median, but by 19 to 28 in copper, TiN and AuAl₂, and in an earlier test by 38 in VN."}, "notes": ["The spectrum is that of independent particles, without local fields or spin–orbit coupling. The free electrons' damping isn't calculated, but taken as 0.1 eV. The transitions between bands are smeared by 0.1 eV, and their lifetimes, which would smooth peaks and dips, are left out.", "A reflectance is a flat surface's at normal incidence, and the colour is that of its mirror reflection in daylight. They and ε are means over polarisations. The film is free-standing and has that mean ε, and the sunlight is AM1.5G. The sphere is far smaller than the wavelength, and a value for a range is a mean over photon energy.", "The lowest plasmon is taken as the first energy at which ε₁ rises through zero with an ε₂ under 2, or under 5 if that zero is sharp. The strongest peak of energy loss can lie far higher. Over 8 eV ε₁ often grazes zero, so the plasmon can be many eV wide, and another zero could have counted. Its energy hasn't been tested against measurement."], "values": {"unscreened_plasma_energy_of_free_electrons_eV": 4.27, "least_unscreened_plasma_energy_over_polarisations_eV": 3.9, "polarisation_of_plasmon_and_onset": "along a", "lowest_plasmon_eV": 13.1, "interband_onset_eV": null, "reflectance_percent": {"450 nm": 53, "550 nm": 54, "633 nm": 55, "650 nm": 56}, "permittivity_at_633_nm": {"ε1": -1.3, "ε2": 20}, "interband_ε2": {"0.5 eV": 40, "0.75 eV": 43, "1 eV": 40, "1.25 eV": 32, "1.5 eV": 23, "2 eV": 20, "3 eV": 14, "5 eV": 7.2}, "plasmonic_quality_−ε1/ε2_at_633_nm": 0.06, "colour_CIELAB": {"L*": 79, "a*": 0, "b*": 1, "C*": 1}, "sunlight_absorbed_by_an_opaque_piece_percent": 40, "daylight_through_a_10_nm_film_percent": 23, "width_of_hyperbolic_range_eV": 0.0, "absorption_of_a_small_sphere_in_water_um2_per_um3": {"400 to 700 nm": 15, "700 to 1350 nm": 5.3}, "mean_interband_ε2_from_800_to_2500_nm": 36}, "structure": {"cell": {"a": 4.35, "b": 10.105, "c": 6.553}, "sites": [["Y", "4c", 0, 0.0913, 0.25], ["Zn", "4c", 0, 0.7958, 0.25], ["Zn", "8f", 0, 0.3774, 0.0593]], "relaxed_in": "r²SCAN", "starting_structure": "a calculated one from the Alexandria database"}, "ground_state": {"method": "r²SCAN", "program": "dft", "energy_above_hull_meV_per_atom": 0, "magnetic_order": "none"}, "notes_on_the_results": {"notes": ["The free electrons' plasma energy is 4.27 eV (4.5 along a, 3.9 along b and 4.4 along c). The plasmon is given for light polarised along a, where the crystal conducts best. That polarisation's ε₁ first rises through zero at 0.88 eV, but with an ε₂ of 37 that is too damped to count as a plasmon. The lowest zero that is sharp, or has little loss, is the plasmon at 13.10 eV.", "Up to 8 eV, the mean ε₂ of the transitions between bands has a local peak of 47 at 0.8 eV. For light polarised along a, the ε₂ of the transitions between bands is already over 1 at 0.3 eV, the lowest energy that is looked at, so no onset is given. A clear window, in which it stays under 1 just above the plasmon, is looked for only where the plasmon lies under 5 eV.", "At 633 nm, by axis, ε is −4.8 + 15i along a, 0.67 + 27i along b and 0.23 + 18i along c. Depending on the polarisation, it reflects 56% along a, 58% along b and 52% along c, a contrast of 6 points.", "The absorption of a small sphere of it in water has no strong, clear peak between 0.5 and 5 eV, but rises to 71 μm² per μm³ by 5 eV. The sphere's plasmon needs ε₁ near −3.5 and a small ε₂.", "From 1.82 eV to 3.79 eV, ε₁ is negative for one polarisation and positive for another, and that is the widest of several such stretches. But to count as hyperbolic it has to be larger in size than ε₂ in both, and no such range is 0.05 eV wide. Within that stretch it comes nearest at 3.04 eV, where ε is 4.0 + 12i along a, −8.5 + 10i along b and −4.5 + 19i along c."]}, "run_times": {"this_property": ["r²SCAN single point with independent-particle optics (8 atoms, 480 k-points, 240-point k-mesh for the optics, 101 bands, k·p interpolation between the k-points): 77 s on 4 vCPUs (AMD EPYC)."]}}